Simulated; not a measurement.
{"formula": "CrSiF6", "space_group": "P-1", "property": "band gap and magnetic moments under pressure", "method": {"name": "r²SCAN+U (U = 1 eV on Cr), from cells of slightly less and more volume with the shape and atoms relaxed, at 0 K", "program": "dft", "known_error": "In our tests of r²SCAN on nine mostly stiff crystals without moments, the gap's dE/d ln V was on average 1.0 eV from the measured one and its dE/dP 7 meV per GPa, though a soft crystal's error per GPa can be many times that, and those tests say nothing of a magnet's slopes."}, "notes": ["The remaining notes are on the crystal's structure and ground state.", "In our tests on five chlorides and bromides, the gap in r²SCAN with a U was up to 1.5 eV too narrow. We have tested no fluoride, whose gap may be several eV too narrow.", "r²SCAN+U can choose the wrong magnetic order, or give one to a crystal that really has none."], "caution": "Some of these results are doubtful; see the notes after them.", "values": {"gap_slope_with_pressure_meV_per_GPa": -10.6, "gap_slope_with_log_volume_eV": 0.28, "least_direct_gap_slope_with_log_volume_eV": 0.08, "log_moment_slope_with_log_volume": 0.0, "hydrostatic_bulk_modulus_GPa": 26.3}, "structure": {"cell": {"a": 4.834, "b": 5.013, "c": 5.143, "alpha": 63.45, "beta": 89.63, "gamma": 61.05}, "sites": [["Cr", "1a", 0, 0, 0], ["Si", "1f", 0.5, 0, 0.5], ["F", "2i", 0.1585, 0.1215, 0.2668], ["F", "2i", 0.2664, 0.1283, 0.7222], ["F", "2i", 0.4265, 0.4043, 0.2934]], "relaxed_in": "r²SCAN+U (U = 1 eV on Cr)", "starting_structure": "a calculated one from the Alexandria database"}, "ground_state": {"method": "r²SCAN+U", "program": "dft", "energy_above_hull_meV_per_atom": 0, "band_gap_eV": 2.05, "magnetic_order": "ferromagnetic", "kind_of_order_is_decided_in_this_method": false}, "notes_on_the_results": {"notes": ["With 2% less and more volume (steps of 0.02 in ln V), and the shape and atoms relaxed, in the same magnetic order, the pressure changes by +0.57 and −0.48 GPa, which is a bulk modulus of 26.3 GPa. Each 1% of volume changes a by 0.43%, b by 0.58% and c by 0.14%, and the angles too.", "The r²SCAN+U gap changes by −7 meV when squeezed and by +4 meV when stretched, so dE/d ln V is 0.28 eV and dE/dP is −10.6 meV per GPa.", "The least direct gap changes by −3 meV when squeezed and by +1 meV when stretched, so its dE/d ln V is 0.08 eV and its dE/dP is −3.1 meV per GPa. The two sides differ, so that slope is rough.", "The integral of the spin density's size, which is 0.51 μB per atom, changes by 0.00% when squeezed and by 0.00% when stretched, so d ln m/d ln V is 0.00. The net moment doesn't change.", "A slope of under 1 eV in the volume is within the method's error, so even its sign is unsure.", "The remaining notes are on the crystal's structure and ground state.", "The lowest calculated mixture of competing phases rests on the fitted energy of Cr, with which that metal's compounds are usually off by 0.1 eV for each of its atoms, and seldom by over 0.3. Alloys and other metal-rich compounds of Cr are left out in r²SCAN+U, and one of them might lower the mixture.", "The magnetic order is undecided, since the lowest states are too close to rank with confidence.", "The gap depends on the order: in r²SCAN+U and on the same k-points, another state, with opposed spins and no net moment, has a gap that is 0.07 eV wider."]}, "run_times": {"this_property": ["r²SCAN+U relaxation in a fixed cell, 11 runs (8 atoms, 448 k-points, spin-polarised): from 17 s (1 step) to 49 s (5 steps) on 16 vCPUs (AMD EPYC), summing to 5.6 min.", "r²SCAN+U single point with band energies, 3 runs (8 atoms, 448 k-points, bands at 157 k-points, spin-polarised): 16 to 21 s each on 16 vCPUs (AMD EPYC), summing to 54 s.", "Together these used 1.7 vCPU-hours."]}}